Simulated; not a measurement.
{"formula": "MgMnRhCu", "space_group": "I-4m2", "property": "orbital make-up of the electronic states", "method": {"name": "r²SCAN, with Löwdin's projections of the states", "program": "our DFT code", "known_error": "In our tests on 61 crystals, our DFT code and VASP agreed within 0.05 eV on a centre and 1 point on a share nine times in ten, but another choice of orbitals often changes a share by 10 to 60% of itself, and typically moves a centre by 0.1 eV, or by 0.3 for an early metal's d and 0.7 for a metal's p."}, "notes": ["Our DFT code projects the states on free atoms' orbitals, made orthogonal by Löwdin's method, and our own script averages over energy, so counts and shares are approximate.", "A shell's centre is the mean energy of the middle 80% of its filled states, over all its element's atoms, and its marks are the means around their 10% and 90% points. Its count includes its share of the bonds, so a formally empty shell has one too.", "Energies are from the Fermi level, and states are counted down to −12 eV. A shell may have gaps between its marks, so its centre is a mean and needn't be a level. Weight in a distant band can pull a mark far out, and the centre too.", "Densities of states are of both spins, and are converged to about 5%, except beside narrow peaks and in dips. Those at the Fermi level are averaged over about 0.1 eV, so beside a steep edge they take in its tail.", "The remaining notes are on the crystal's structure and ground state.", "r²SCAN can give a metal moments that are too large, or that the real one lacks, and can choose the wrong order."], "caution": "Some of these results are doubtful; see the notes after them.", "structure": {"cell": {"a": 4.079, "c": 6.776}, "sites": [["Mg", "2a", 0, 0, 0], ["Mn", "2b", 0, 0, 0.5], ["Rh", "2c", 0, 0.5, 0.25], ["Cu", "2d", 0, 0.5, 0.75]], "relaxed_in": "r²SCAN", "starting_structure": "a calculated one from the Alexandria database"}, "values": {"filled_shells": {"Mn 3d": {"electrons_per_atom": 5.5, "centre_eV": -3.28, "lower_mark_eV": -4.7, "upper_mark_eV": -1.4}, "Rh 4d": {"electrons_per_atom": 8.8, "centre_eV": -2.64, "lower_mark_eV": -4.5, "upper_mark_eV": -1.3}, "Cu 3d": {"electrons_per_atom": 9.8, "centre_eV": -3.37, "lower_mark_eV": -4.3, "upper_mark_eV": -2.2}}, "states_at_the_fermi_level_per_eV_per_atom": 0.26, "mean_states_per_eV_per_atom_in_ranges_from_the_fermi_level": {"−1.5 to 0 eV": 0.53, "−0.3 to 0 eV": 0.2, "0 to 0.3 eV": 0.33, "0 to 1.5 eV": 0.54}, "shares_at_the_fermi_level_percent": {"Rh 4d": 20, "Mn 3d": 18, "Cu 3d": 6, "the rest": 57}, "states_at_the_fermi_level_per_eV_per_atom_of_its_element": {"Mn 3d": 0.18, "Rh 4d": 0.2, "Cu 3d": 0.056}}, "ground_state": {"method": "r²SCAN", "program": "our DFT code", "energy_above_hull_meV_per_atom": 39, "magnetic_order": "antiferromagnetic"}, "notes_on_the_results": {"notes": ["Within 1.5 eV of the Fermi level the density of states, per eV and atom and averaged over about 0.1 eV, is highest (1.24) at −1.40 eV. Within 1.5 eV of the Fermi level it is lowest (0.18) at −0.25 eV.", "The rest of the states lies in shells that aren't named, such as most elements' outer s, or in no orbital, as between the atoms. At the Fermi level it is so large that the named shells are a poor description. Most metals' empty p shells aren't projected on, so their neighbours' counts and shares take in part of that weight.", "The remaining notes are on the crystal's structure and ground state.", "The crystal's relaxation began in space group F-43m with 4 atoms in the primitive cell, and didn't keep that symmetry.", "Against the structure on which the magnetic orders were first compared, the lowest one's relaxation strains the crystal by up to 10.5%."]}, "run_times": {"this_property": ["Our DFT code, r²SCAN single point with density of states (8 atoms, 486 k-points, 2,560-point k-mesh for the density of states, spin-polarised): 27 s on 16 vCPUs (AMD EPYC)."]}}